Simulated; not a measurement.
{"material": "amorphous SiO₂/largely crystalline HfO₂ with an oxide layer of 50% In and 50% Nd", "family": "dipole layers between amorphous silica and largely crystalline hafnia", "design": {"dopant": "Nd", "codopant": "In", "share": 50}, "added_cations_1e14_per_cm2": {"In": 3.63, "Nd": 3.63}, "method": "Learned potentials made this structure. NEP89 quenched the two films, and PET-MAD relaxed them, and then, with every mass set to 25 u, melted the middle of the stack at 5000 K, held it at 3200 K for 4.5 ps, cooled it to 1400 K in 9 ps and then to 100 K, and relaxed it. r²SCAN in our DFT code at 500 eV (PAW, Γ point, dipole correction) then relaxed it for up to 12 steps, towards 0.12 eV/Å. Atoms tagged 0 stayed where the potentials put them, and those tagged 2 moved as one body. The undoped stacks' and crystalline oxides' values were calculated beforehand in our DFT code, with the same PAW files. A threshold shift is the vacuum step of a blank, which is the same stack with a layer of HfO₂, less this stack's. The learned potential is poor for open 4f shells, so it melted La in place of Nd, and only the DFT relaxation tells the two apart. There Nd is trivalent, with its 4f electrons held in the core, so their levels are left out of the gap.", "check_against_measurements": "This method missed its check: for six elements, differences between mean shifts were 0.32 V off, where 0.25 was allowed and predicting no change gives 0.44. That supports a large change's direction, and not its size. The other quantities are unchecked. No measured shift was compared for In. No measured shift was compared for Nd.", "limits": "There is no silicon channel, gate metal or fixed charge, and the layer was put at the interface by hand. The potentials have no explicit long-range electrostatics. PET-MAD's energies favour large dipoles more than r²SCAN's do, so it probably exaggerates differences between layers. The slab's free faces can set its gap. The melt's height is fixed by an assumed volume for each oxide, which the added thickness mostly repeats.", "note": "This is one small glass. Its step scatters from glass to glass by 0.6 to 1.2 V, depending on the layer, so only the mean of many is a prediction. A state's shares are as our DFT code divides it among the atoms, and another division would give other shares.", "caution": "Some of these results are doubtful; see the notes after them.", "zero_of_the_shifts": "The blank only adds HfO₂ to HfO₂, which should shift nothing, yet its vacuum step lies 0.26 ± 0.05 V from that of the stack with no layer, for an unknown cause. So the zero of these shifts is unsure by about that much, and those from the blank were mostly more negative than the measured ones.", "threshold_shift_of_all_cells_V": {"mean": -0.443, "standard_error": 0.072, "cells": 127, "mean_from_the_stack_with_no_layer": -0.181}, "r2SCAN": {"vacuum_step_hafnia_less_silica_eV": -1.388, "slab_gap_eV": 3.508, "highest_filled_state_shares": {"Si": 0.0, "O": 0.94, "Hf": 0.02, "Nd": 0.03, "In": 0.0}, "lowest_empty_state_shares": {"Si": 0.01, "O": 0.57, "Hf": 0.13, "Nd": 0.06, "In": 0.22}, "threshold_shift_V": -0.213, "largest_force_left_eV_per_angstrom": 0.103, "dopants": {"In": {"effective_coordination_number": 5.1, "oxygen_bond_angstrom": 2.146, "share_of_its_oxygens_on_Si": 0.05, "share_of_its_oxygens_on_Hf": 0.79}, "Nd": {"effective_coordination_number": 4.9, "oxygen_bond_angstrom": 2.348, "share_of_its_oxygens_on_Si": 0.47, "share_of_its_oxygens_on_Hf": 0.35}}, "Si_O_Si_bridges": 45, "oxygens_on_one_Si": 6, "O_O_bonds": 0}, "structure_from_the_learned_potentials": {"cell_angstrom": [10.5, 10.5, 29.0], "elements": "Si Si Si Si O Si O O O O O O O O Si O Si O O O O Si Si O Si O Si Si O Si O Si O O Si O O Si Si O Si O O O Si O Si O O O O O O O O Si O O O Si O O O O O O Si O O O Si O O O O Hf Hf Hf O O Hf O Hf O Hf O O Hf O O Hf Hf O O Hf Hf O O Hf Hf O O O O Hf O O Hf O Hf O O Hf O O O O O O O Hf O O O O Hf Hf O O O O O Hf Hf O O O O O O O O Hf Hf Nd O In O Nd O O O O In O O O In Nd O In O O Nd", "tags": "10110101010010101001100110010000001010010001110011011111001011010101111012222222211112211112212111111122111221212121221211121121221112221212222211111111111111111111", "positions_angstrom": [[5.254, 0.074, 12.908], [0.029, 0.477, 6.207], [3.4, 2.122, 11.482], [1.241, 1.004, 9.81], [0.359, 4.674, 5.567], [9.038, 2.474, 11.012], [9.82, 3.483, 7.59], [9.198, 3.41, 12.283], [0.684, 6.24, 7.777], [6.298, 9.985, 11.774], [0.181, 1.954, 5.555], [3.672, 9.9, 7.859], [0.117, 7.128, 10.284], [10.15, 7.222, 5.578], [4.341, 4.067, 9.437], [7.643, 7.976, 5.656], [10.381, 5.95, 9.157], [6.54, 6.491, 7.454], [8.519, 3.264, 5.287], [5.899, 0.046, 9.365], [1.951, 8.245, 12.051], [5.299, 6.483, 8.466], [2.772, 0.63, 7.257], [4.17, 4.527, 13.044], [7.142, 0.069, 10.484], [7.267, 3.893, 7.509], [9.726, 9.904, 8.728], [4.54, 6.048, 13.338], [4.418, 3.445, 7.958], [9.18, 8.419, 6.083], [9.658, 9.838, 5.407], [4.358, 3.107, 6.388], [4.987, 6.878, 5.376], [2.139, 1.494, 8.485], [1.768, 4.551, 10.901], [1.559, 10.446, 6.415], [3.761, 9.25, 10.458], [0.732, 6.16, 6.147], [6.57, 6.749, 5.866], [5.308, 8.005, 8.987], [3.713, 6.039, 6.038], [9.44, 8.628, 7.702], [3.912, 6.239, 7.642], [4.441, 2.801, 10.44], [4.663, 9.476, 9.125], [4.131, 9.356, 13.065], [8.556, 4.02, 8.464], [9.779, 0.637, 7.651], [4.354, 1.41, 12.564], [3.328, 6.529, 14.37], [2.232, 6.563, 5.646], [2.373, 0.345, 17.898], [5.437, 5.276, 9.543], [10.111, 7.382, 12.953], [7.884, 1.316, 11.201], [0.724, 7.185, 11.822], [7.074, 5.351, 5.216], [8.817, 5.601, 8.787], [8.296, 3.253, 9.802], [9.993, 3.36, 5.978], [0.458, 4.608, 9.941], [2.405, 0.964, 10.931], [3.708, 4.437, 5.69], [0.635, 9.999, 9.524], [3.584, 1.677, 6.299], [10.46, 1.846, 10.373], [7.146, 3.866, 5.884], [4.334, 7.011, 11.973], [2.955, 4.806, 9.855], [8.424, 9.86, 9.728], [3.569, 8.422, 11.823], [5.812, 2.971, 5.654], [9.967, 4.548, 14.854], [0.833, 6.598, 23.731], [7.836, 6.598, 23.724], [4.336, 10.479, 22.254], [6.085, 2.644, 23.354], [7.835, 10.481, 22.255], [6.085, 4.114, 21.961], [9.587, 6.643, 21.768], [9.584, 2.643, 23.361], [4.729, 8.346, 16.416], [6.762, 0.95, 16.005], [1.264, 2.65, 15.472], [0.945, 9.396, 18.336], [6.086, 6.642, 21.768], [9.586, 4.114, 21.97], [5.954, 1.929, 19.718], [2.404, 2.804, 18.006], [5.893, 8.59, 19.032], [7.689, 9.596, 18.538], [7.836, 5.229, 22.251], [7.831, 3.791, 23.781], [4.345, 0.369, 19.98], [0.836, 5.231, 22.257], [3.995, 4.097, 18.005], [7.772, 5.418, 20.123], [8.224, 7.791, 19.188], [2.456, 6.712, 19.581], [2.828, 1.602, 16.23], [2.853, 8.392, 18.606], [9.515, 5.291, 18.061], [2.582, 1.394, 21.772], [2.584, 9.367, 21.97], [9.576, 6.456, 19.681], [0.906, 0.126, 20.118], [9.6, 10.392, 18.244], [0.833, 10.481, 22.257], [6.087, 1.391, 21.771], [6.264, 6.686, 19.477], [2.581, 6.645, 21.773], [9.678, 2.698, 17.759], [4.335, 5.23, 22.253], [8.743, 0.839, 15.15], [4.337, 6.596, 23.727], [6.549, 5.92, 17.629], [9.584, 9.366, 21.965], [4.336, 3.789, 23.78], [7.486, 2.93, 16.264], [6.086, 9.363, 21.964], [7.846, 3.976, 17.96], [7.897, 0.22, 20.215], [2.412, 5.465, 17.989], [0.835, 1.349, 23.732], [5.912, 3.526, 18.38], [9.586, 1.504, 19.602], [2.585, 2.643, 23.357], [0.874, 5.395, 20.15], [7.834, 9.04, 23.782], [0.832, 9.041, 23.782], [4.378, 5.842, 19.804], [3.832, 3.538, 16.098], [2.501, 1.56, 19.68], [2.584, 7.894, 23.358], [4.336, 9.038, 23.781], [0.835, 3.791, 23.784], [0.65, 8.695, 16.494], [7.835, 1.348, 23.731], [0.582, 7.797, 19.476], [4.334, 1.347, 23.726], [2.585, 4.116, 21.968], [9.584, 1.394, 21.774], [6.086, 7.892, 23.354], [9.584, 7.892, 23.355], [2.787, 8.61, 15.269], [6.067, 0.363, 14.235], [6.389, 7.273, 15.91], [0.74, 2.64, 19.937], [9.408, 9.104, 15.012], [6.003, 6.29, 14.019], [8.284, 7.199, 15.166], [1.448, 5.686, 12.044], [4.09, 2.906, 19.804], [0.724, 4.066, 18.35], [7.427, 9.501, 16.514], [2.309, 0.222, 14.966], [2.201, 3.26, 11.84], [4.446, 9.74, 18.053], [8.578, 5.471, 13.522], [6.529, 0.792, 18.15], [9.675, 2.608, 15.532], [7.926, 2.745, 19.635], [4.691, 0.802, 16.534], [2.187, 4.418, 14.316]]}, "structure_after_r2SCAN": {"cell_angstrom": [10.5, 10.5, 29.0], "elements": "Si Si Si Si O Si O O O O O O O O Si O Si O O O O Si Si O Si O Si Si O Si O Si O O Si O O Si Si O Si O O O Si O Si O O O O O O O O Si O O O Si O O O O O O Si O O O Si O O O O Hf Hf Hf O O Hf O Hf O Hf O O Hf O O Hf Hf O O Hf Hf O O Hf Hf O O O O Hf O O Hf O Hf O O Hf O O O O O O O Hf O O O O Hf Hf O O O O O Hf Hf O O O O O O O O Hf Hf Nd O In O Nd O O O O In O O O In Nd O In O O Nd", "tags": "10110101010010101001100110010000001010010001110011011111001011010101111012222222211112211112212111111122111221212121221211121121221112221212222211111111111111111111", "positions_angstrom": [[5.302, 0.021, 12.813], [0.029, 0.477, 6.207], [3.41, 2.096, 11.457], [1.238, 0.988, 9.804], [0.359, 4.674, 5.567], [9.031, 2.438, 11.009], [9.82, 3.483, 7.59], [9.223, 3.292, 12.333], [0.684, 6.24, 7.777], [6.304, 9.909, 11.657], [0.181, 1.954, 5.555], [3.672, 9.9, 7.859], [0.17, 7.125, 10.248], [10.15, 7.222, 5.578], [4.344, 4.06, 9.436], [7.643, 7.976, 5.656], [10.39, 5.934, 9.15], [6.54, 6.491, 7.454], [8.519, 3.264, 5.287], [5.927, 0.063, 9.273], [2.042, 8.207, 12.004], [5.299, 6.483, 8.466], [2.772, 0.63, 7.257], [4.255, 4.492, 12.789], [7.142, 0.054, 10.414], [7.267, 3.893, 7.509], [9.726, 9.904, 8.728], [4.69, 5.986, 13.113], [4.418, 3.445, 7.958], [9.18, 8.419, 6.083], [9.658, 9.838, 5.407], [4.358, 3.107, 6.388], [4.987, 6.878, 5.376], [2.139, 1.494, 8.485], [1.773, 4.522, 10.887], [1.559, 10.446, 6.415], [3.786, 9.292, 10.416], [0.732, 6.16, 6.147], [6.57, 6.749, 5.866], [5.322, 8.01, 8.97], [3.713, 6.039, 6.038], [9.44, 8.628, 7.702], [3.912, 6.239, 7.642], [4.428, 2.766, 10.396], [4.69, 9.486, 9.086], [4.243, 9.257, 12.995], [8.556, 4.02, 8.464], [9.779, 0.637, 7.651], [4.391, 1.346, 12.489], [3.533, 6.485, 14.199], [2.232, 6.563, 5.646], [2.609, 0.265, 17.599], [5.441, 5.269, 9.537], [10.164, 7.416, 12.868], [7.854, 1.302, 11.145], [0.8, 7.181, 11.769], [7.074, 5.351, 5.216], [8.817, 5.601, 8.787], [8.319, 3.285, 9.825], [9.993, 3.36, 5.978], [0.444, 4.593, 9.95], [2.387, 0.951, 10.931], [3.708, 4.437, 5.69], [0.642, 9.981, 9.512], [3.584, 1.677, 6.299], [10.441, 1.814, 10.352], [7.146, 3.866, 5.884], [4.44, 6.981, 11.776], [2.942, 4.783, 9.827], [8.437, 9.832, 9.719], [3.656, 8.383, 11.73], [5.812, 2.971, 5.654], [10.346, 4.551, 14.61], [1.11, 6.462, 23.412], [8.114, 6.462, 23.405], [4.613, 10.343, 21.934], [6.362, 2.508, 23.035], [8.113, 10.345, 21.936], [6.363, 3.978, 21.642], [9.865, 6.507, 21.449], [9.862, 2.507, 23.041], [4.934, 8.342, 16.105], [7.05, 0.913, 15.754], [1.488, 2.597, 15.316], [1.203, 9.302, 18.046], [6.364, 6.506, 21.449], [9.864, 3.979, 21.651], [6.229, 1.819, 19.413], [2.726, 2.744, 17.752], [6.151, 8.49, 18.725], [7.96, 9.466, 18.233], [8.113, 5.093, 21.932], [8.109, 3.655, 23.462], [4.63, 0.253, 19.67], [1.113, 5.095, 21.937], [4.31, 4.04, 17.73], [8.041, 5.287, 19.791], [8.477, 7.647, 18.863], [2.709, 6.603, 19.254], [3.116, 1.547, 15.954], [3.105, 8.29, 18.278], [9.777, 5.181, 17.731], [2.86, 1.259, 21.452], [2.862, 9.231, 21.651], [9.847, 6.327, 19.359], [1.178, 0.001, 19.81], [9.865, 10.264, 17.925], [1.111, 10.345, 21.938], [6.365, 1.256, 21.452], [6.532, 6.59, 19.182], [2.859, 6.51, 21.454], [9.899, 2.58, 17.454], [4.613, 5.094, 21.933], [8.993, 0.743, 14.855], [4.614, 6.46, 23.407], [6.678, 5.809, 17.344], [9.862, 9.23, 21.646], [4.614, 3.653, 23.46], [7.773, 2.908, 15.922], [6.364, 9.228, 21.645], [8.13, 3.856, 17.689], [8.187, 0.069, 19.911], [2.673, 5.39, 17.654], [1.112, 1.213, 23.412], [6.198, 3.388, 18.063], [9.845, 1.385, 19.28], [2.863, 2.507, 23.038], [1.145, 5.263, 19.821], [8.111, 8.904, 23.462], [1.11, 8.905, 23.463], [4.634, 5.719, 19.49], [4.053, 3.54, 15.803], [2.775, 1.472, 19.377], [2.862, 7.758, 23.039], [4.613, 8.902, 23.461], [1.113, 3.656, 23.465], [0.894, 8.608, 16.18], [8.113, 1.213, 23.411], [0.841, 7.673, 19.142], [4.612, 1.211, 23.406], [2.863, 3.98, 21.648], [9.862, 1.258, 21.455], [6.363, 7.756, 23.035], [9.862, 7.757, 23.035], [2.979, 8.532, 15.063], [6.196, 0.343, 14.069], [6.54, 7.191, 15.653], [1.0, 2.518, 19.596], [9.591, 8.991, 14.834], [6.184, 6.204, 13.745], [8.464, 7.055, 15.04], [1.477, 5.673, 12.021], [4.386, 2.802, 19.532], [0.996, 3.937, 17.958], [7.661, 9.408, 16.211], [2.654, 0.176, 14.701], [2.202, 3.235, 11.83], [4.7, 9.658, 17.766], [8.76, 5.462, 13.424], [6.921, 0.725, 17.854], [9.906, 2.565, 15.144], [8.199, 2.634, 19.376], [4.984, 0.847, 16.41], [2.367, 4.418, 14.211]]}, "notes_on_the_results": {"known_limit": "Where our DFT code holds a lanthanide's 4f shell in the core, it uses pslibrary's PAW files with an added f projector. That projector was set by agreement with VASP, so a repeat in VASP isn't wholly independent. "}, "run_times": ["melt and quench of 2 cells with the learned potential PET-MAD, 64 runs (164 atoms): 2,757 to 4,960 s each on 4 vCPUs (AMD EPYC, Intel Xeon).", "r²SCAN relaxation in our DFT code, 127 runs (164 atoms): 118 to 1,465 s each on 16 vCPUs (AMD EPYC, Intel Xeon).", "HSE06 single point in our DFT code, 4 runs (164 atoms): 840 to 1,235 s each on 16 vCPUs (Intel Xeon)."]}